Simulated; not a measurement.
{"material": "amorphous SiO₂/largely crystalline HfO₂ with an oxide layer of 50% Ge and 50% Sr", "family": "dipole layers between amorphous silica and largely crystalline hafnia", "design": {"dopant": "Ge", "codopant": "Sr", "share": 50}, "added_cations_1e14_per_cm2": {"Ge": 3.63, "Sr": 3.63}, "method": "Learned potentials made this structure. NEP89 quenched the two films, and PET-MAD relaxed them, and then, with every mass set to 25 u, melted the middle of the stack at 5000 K, held it at 3200 K for 4.5 ps, cooled it to 1400 K in 9 ps and then to 100 K, and relaxed it. r²SCAN at 500 eV (PAW, Γ point, dipole correction) then relaxed it for up to 12 steps, towards 0.12 eV/Å. Atoms tagged 0 stayed where the potentials put them, and those tagged 2 moved as one body. The undoped stacks' and crystalline oxides' values were calculated beforehand in the DFT code, with the same PAW files. A threshold shift is the vacuum step of a blank, which is the same stack with a layer of HfO₂, less this stack's.", "check_against_measurements": "This method missed its check: for six elements, differences between mean shifts were 0.32 V off, where 0.25 was allowed and predicting no change gives 0.44. That supports a large change's direction, and not its size. The other quantities are unchecked. No measured shift was compared for Ge. Measured with Sr alone, in other stacks: the most negative of five caps of unknown dose (Kirsch et al., Applied Physics Letters, 2008), whose shifts were 0.25 to 0.6 V in size (Sivasubramani et al., VLSI Symposium 2007).", "limits": "There is no silicon channel, gate metal or fixed charge, and the layer was put at the interface by hand. The potentials have no explicit long-range electrostatics. PET-MAD's energies favour large dipoles more than r²SCAN's do, so it probably exaggerates differences between layers. The slab's free faces can set its gap. The melt's height is fixed by an assumed volume for each oxide, which the added thickness mostly repeats.", "note": "This is one small glass. Its step scatters from glass to glass by 0.6 to 1.2 V, depending on the layer, so only the mean of many is a prediction. A state's shares are as the DFT code divides it among the atoms, and another division would give other shares.", "zero_of_the_shifts": "The blank only adds HfO₂ to HfO₂, which should shift nothing, yet its vacuum step lies 0.26 ± 0.05 V from that of the stack with no layer, for an unknown cause. So the zero of these shifts is unsure by about that much, and those from the blank were mostly more negative than the measured ones.", "threshold_shift_of_all_cells_V": {"mean": -0.64, "standard_error": 0.074, "cells": 128, "mean_from_the_stack_with_no_layer": -0.375}, "r2SCAN": {"vacuum_step_hafnia_less_silica_eV": -1.69, "slab_gap_eV": 3.698, "highest_filled_state_shares": {"Si": 0.02, "O": 0.95, "Hf": 0.02, "Ge": 0.01, "Sr": 0.01}, "lowest_empty_state_shares": {"Si": 0.02, "O": 0.58, "Hf": 0.11, "Ge": 0.26, "Sr": 0.03}, "threshold_shift_V": -0.285, "largest_force_left_eV_per_angstrom": 0.359, "dopants": {"Ge": {"effective_coordination_number": 4.31, "oxygen_bond_angstrom": 1.787, "share_of_its_oxygens_on_Si": 0.36, "share_of_its_oxygens_on_Hf": 0.5}, "Sr": {"effective_coordination_number": 4.81, "oxygen_bond_angstrom": 2.474, "share_of_its_oxygens_on_Si": 0.5, "share_of_its_oxygens_on_Hf": 0.44}}, "Si_O_Si_bridges": 41, "oxygens_on_one_Si": 14, "O_O_bonds": 0}, "structure_from_the_learned_potentials": {"cell_angstrom": [10.5, 10.5, 29.0], "elements": "Si Si O O O Si O Si Si O O Si O O Si O O O O O O Si O O Si Si Si Si O O O Si O O O O Si O Si O O O O O Si O O O Si O O Si O Si O O Si O O O Si O Si O O O O O Si O Si O O O O Hf O Hf O Hf O O Hf O Hf Hf O O Hf O O O Hf O Hf O Hf O O O Hf O Hf O Hf Hf O Hf O O O O O O O O O O O O Hf O O O O Hf Hf O O Hf O O O Hf Hf Hf O Hf O O Hf O O O Ge O O Sr Ge O Ge Sr O Sr O O O O O O O Sr O Ge", "tags": "01101100010001111011011010111101100111011111110010010011101000001100010021211111222212222112121221111122111221211121212122121212122221222111221111111111111111111111", "positions_angstrom": [[5.265, 9.789, 6.129], [7.411, 5.928, 9.178], [8.762, 6.086, 13.366], [4.364, 3.748, 6.534], [8.66, 5.672, 10.222], [5.748, 1.713, 17.608], [2.082, 4.79, 7.185], [4.171, 7.804, 8.143], [0.012, 1.104, 6.856], [0.454, 7.419, 14.068], [4.382, 6.175, 7.862], [0.307, 8.926, 5.865], [2.952, 1.602, 7.339], [3.219, 0.167, 12.368], [8.963, 9.013, 10.99], [6.136, 2.318, 13.384], [5.434, 7.642, 12.369], [5.263, 8.869, 7.507], [8.21, 3.809, 12.681], [9.732, 10.385, 11.261], [6.665, 4.502, 8.655], [2.296, 7.174, 10.505], [1.799, 2.929, 9.085], [0.81, 10.486, 5.968], [9.845, 0.906, 12.491], [8.231, 9.89, 6.102], [9.478, 7.513, 13.419], [5.95, 8.302, 11.012], [1.635, 9.434, 15.665], [0.004, 2.191, 11.772], [0.596, 0.721, 8.354], [7.287, 2.534, 12.314], [2.316, 3.408, 12.041], [3.448, 6.298, 5.493], [4.139, 8.991, 5.203], [7.366, 9.12, 11.183], [3.283, 9.938, 10.978], [6.787, 2.731, 10.765], [2.056, 1.378, 8.672], [0.902, 6.644, 9.814], [9.37, 8.44, 9.58], [8.434, 8.487, 14.155], [6.391, 7.049, 9.89], [4.301, 4.493, 13.109], [10.271, 5.436, 9.972], [4.842, 9.448, 10.574], [1.498, 8.148, 5.074], [10.365, 4.466, 8.661], [0.706, 3.545, 12.23], [6.758, 9.815, 5.443], [2.825, 8.132, 7.284], [5.807, 3.427, 9.624], [8.307, 6.558, 7.954], [2.994, 7.885, 5.677], [3.566, 7.586, 9.594], [2.784, 0.395, 9.733], [3.535, 4.512, 11.727], [8.932, 0.849, 6.493], [9.69, 7.932, 11.92], [9.318, 9.075, 5.175], [3.603, 5.219, 6.754], [0.397, 2.699, 6.746], [4.455, 2.186, 7.141], [5.073, 0.924, 6.304], [4.54, 4.08, 10.464], [0.211, 4.764, 11.352], [5.297, 2.321, 8.54], [10.45, 8.149, 7.283], [1.056, 3.74, 7.854], [2.829, 5.944, 11.423], [9.045, 8.014, 8.113], [8.076, 9.159, 7.535], [2.175, 5.667, 23.867], [9.416, 1.675, 19.712], [9.17, 5.666, 23.863], [9.885, 8.556, 18.725], [9.094, 6.86, 19.504], [3.841, 3.856, 19.543], [0.082, 0.538, 13.837], [7.69, 0.264, 19.742], [9.163, 2.857, 23.923], [2.169, 0.416, 23.873], [0.421, 1.708, 23.501], [0.425, 0.454, 21.917], [7.299, 5.732, 19.782], [9.177, 9.546, 22.403], [9.175, 0.418, 23.874], [0.42, 3.181, 22.114], [3.922, 6.956, 23.499], [8.22, 1.223, 12.803], [1.839, 6.647, 16.266], [5.672, 8.106, 23.926], [9.088, 3.095, 18.346], [5.668, 0.416, 23.859], [3.025, 7.105, 17.852], [7.43, 0.449, 21.916], [2.173, 4.294, 22.395], [9.062, 4.42, 20.263], [7.151, 1.83, 18.509], [2.624, 1.708, 19.556], [6.824, 0.726, 14.682], [5.818, 10.017, 20.281], [9.168, 4.292, 22.397], [7.408, 5.703, 21.917], [0.322, 5.568, 19.789], [3.88, 10.485, 19.716], [0.234, 3.89, 13.794], [5.665, 4.296, 22.399], [2.175, 2.858, 23.923], [9.689, 5.274, 15.768], [2.172, 8.108, 23.925], [3.444, 5.253, 18.228], [9.906, 2.3, 16.77], [7.906, 9.33, 18.319], [7.427, 8.427, 22.114], [8.756, 0.07, 15.702], [5.668, 5.664, 23.877], [9.391, 9.705, 20.323], [3.91, 0.447, 21.911], [4.674, 2.766, 18.137], [5.673, 9.538, 22.396], [5.665, 2.856, 23.923], [1.094, 7.283, 18.866], [3.923, 8.423, 22.106], [4.453, 7.643, 16.549], [3.917, 1.707, 23.493], [0.412, 0.694, 15.853], [3.919, 3.171, 22.098], [5.672, 4.429, 20.239], [7.422, 6.956, 23.501], [0.425, 8.427, 22.104], [0.427, 5.704, 21.912], [7.415, 3.176, 22.104], [0.803, 0.802, 19.822], [0.425, 6.96, 23.495], [2.174, 9.544, 22.397], [3.926, 5.7, 21.915], [5.761, 8.597, 17.714], [2.063, 9.773, 20.315], [2.034, 4.452, 20.323], [7.418, 1.71, 23.495], [9.177, 8.106, 23.926], [0.412, 10.336, 18.111], [7.744, 4.725, 17.937], [8.047, 5.551, 16.41], [6.228, 7.118, 19.004], [1.918, 1.865, 15.586], [1.344, 4.086, 16.201], [8.23, 8.865, 15.885], [7.46, 4.497, 15.105], [0.832, 7.916, 15.683], [3.733, 1.949, 13.818], [3.901, 8.673, 18.821], [3.75, 8.743, 13.954], [9.817, 8.164, 16.639], [5.09, 0.24, 17.945], [7.426, 7.176, 16.432], [5.196, 10.482, 14.172], [2.246, 8.614, 11.283], [6.566, 9.454, 16.0], [0.205, 4.306, 18.297], [6.291, 5.649, 13.244], [6.12, 1.922, 16.078], [9.073, 4.537, 14.122]]}, "structure_after_r2SCAN": {"cell_angstrom": [10.5, 10.5, 29.0], "elements": "Si Si O O O Si O Si Si O O Si O O Si O O O O O O Si O O Si Si Si Si O O O Si O O O O Si O Si O O O O O Si O O O Si O O Si O Si O O Si O O O Si O Si O O O O O Si O Si O O O O Hf O Hf O Hf O O Hf O Hf Hf O O Hf O O O Hf O Hf O Hf O O O Hf O Hf O Hf Hf O Hf O O O O O O O O O O O O Hf O O O O Hf Hf O O Hf O O O Hf Hf Hf O Hf O O Hf O O O Ge O O Sr Ge O Ge Sr O Sr O O O O O O O Sr O Ge", "tags": "01101100010001111011011010111101100111011111110010010011101000001100010021211111222212222112121221111122111221211121212122121212122221222111221111111111111111111111", "positions_angstrom": [[5.265, 9.789, 6.129], [7.446, 5.906, 9.193], [8.748, 6.025, 13.544], [4.364, 3.748, 6.534], [8.706, 5.646, 10.219], [6.291, 1.52, 17.761], [2.082, 4.79, 7.185], [4.171, 7.804, 8.143], [0.012, 1.104, 6.856], [0.66, 7.124, 14.008], [4.382, 6.175, 7.862], [0.307, 8.926, 5.865], [2.952, 1.602, 7.339], [3.403, 0.177, 12.321], [9.07, 8.894, 11.052], [6.285, 2.074, 13.385], [5.55, 7.609, 12.447], [5.263, 8.869, 7.507], [8.224, 3.761, 12.711], [9.934, 10.198, 11.374], [6.665, 4.502, 8.655], [2.356, 7.174, 10.547], [1.803, 2.927, 9.088], [0.81, 10.486, 5.968], [10.032, 0.859, 12.471], [8.231, 9.89, 6.102], [9.651, 7.336, 13.44], [6.055, 8.236, 11.068], [1.838, 9.24, 15.504], [0.223, 2.098, 11.696], [0.596, 0.721, 8.354], [7.387, 2.455, 12.304], [2.448, 3.474, 12.105], [3.448, 6.298, 5.493], [4.139, 8.991, 5.203], [7.479, 9.043, 11.294], [3.388, 9.929, 10.933], [6.82, 2.682, 10.772], [2.056, 1.378, 8.672], [0.968, 6.615, 9.868], [9.39, 8.413, 9.588], [8.847, 8.458, 14.248], [6.443, 7.034, 9.912], [4.528, 4.529, 13.113], [10.315, 5.415, 9.99], [4.947, 9.383, 10.6], [1.498, 8.148, 5.074], [10.365, 4.466, 8.661], [0.826, 3.492, 12.199], [6.758, 9.815, 5.443], [2.825, 8.132, 7.284], [5.848, 3.41, 9.635], [8.307, 6.558, 7.954], [2.994, 7.885, 5.677], [3.582, 7.614, 9.596], [2.835, 0.376, 9.706], [3.685, 4.566, 11.769], [8.932, 0.849, 6.493], [9.741, 7.712, 11.911], [9.318, 9.075, 5.175], [3.603, 5.219, 6.754], [0.397, 2.699, 6.746], [4.455, 2.186, 7.141], [5.073, 0.924, 6.304], [4.592, 4.078, 10.471], [0.264, 4.699, 11.345], [5.297, 2.321, 8.54], [10.45, 8.149, 7.283], [1.056, 3.74, 7.854], [2.946, 5.99, 11.491], [9.045, 8.014, 8.113], [8.076, 9.159, 7.535], [2.784, 5.408, 23.957], [10.005, 1.412, 19.764], [9.78, 5.408, 23.954], [10.411, 8.305, 18.745], [9.679, 6.635, 19.652], [4.464, 3.802, 19.616], [0.28, 0.578, 13.837], [8.249, 0.011, 19.815], [9.773, 2.599, 24.013], [2.779, 0.158, 23.963], [1.031, 1.45, 23.591], [1.035, 0.196, 22.008], [7.893, 5.564, 19.891], [9.787, 9.287, 22.494], [9.785, 0.16, 23.965], [1.03, 2.923, 22.205], [4.532, 6.698, 23.59], [8.416, 1.192, 12.724], [2.258, 6.512, 16.186], [6.282, 7.848, 24.017], [9.612, 2.887, 18.479], [6.278, 0.158, 23.95], [3.488, 6.936, 17.79], [8.04, 0.191, 22.007], [2.783, 4.036, 22.486], [9.666, 4.176, 20.356], [7.686, 1.635, 18.673], [3.152, 1.337, 19.601], [6.95, 0.54, 14.739], [6.399, 9.749, 20.371], [9.778, 4.034, 22.488], [8.018, 5.444, 22.007], [0.906, 5.331, 19.861], [4.435, 10.219, 19.798], [0.294, 3.77, 13.747], [6.275, 4.038, 22.49], [2.784, 2.6, 24.014], [9.94, 5.117, 15.756], [2.782, 7.85, 24.015], [4.059, 5.174, 18.303], [10.337, 2.139, 16.851], [8.435, 9.122, 18.314], [8.037, 8.169, 22.205], [9.171, -0.045, 15.861], [6.277, 5.406, 23.968], [9.95, 9.432, 20.378], [4.52, 0.189, 22.002], [5.221, 2.578, 18.304], [6.283, 9.28, 22.486], [6.275, 2.598, 24.014], [1.613, 7.028, 18.866], [4.533, 8.165, 22.197], [4.977, 7.332, 16.508], [4.527, 1.449, 23.583], [0.744, 0.559, 15.819], [4.529, 2.912, 22.189], [6.292, 4.249, 20.345], [8.031, 6.698, 23.591], [1.035, 8.169, 22.195], [1.037, 5.446, 22.002], [8.025, 2.918, 22.195], [1.363, 0.472, 19.89], [1.035, 6.702, 23.585], [2.784, 9.286, 22.488], [4.536, 5.442, 22.006], [6.27, 8.325, 17.72], [2.648, 9.446, 20.408], [2.629, 4.214, 20.395], [8.028, 1.452, 23.586], [9.787, 7.848, 24.017], [0.958, 10.019, 18.17], [8.249, 4.525, 18.074], [8.379, 5.362, 16.53], [6.801, 6.921, 19.093], [2.238, 1.748, 15.537], [1.557, 3.947, 16.093], [8.661, 8.783, 15.997], [7.646, 4.337, 15.274], [1.127, 7.672, 15.592], [3.903, 1.958, 13.752], [4.42, 8.436, 18.769], [3.775, 8.82, 13.824], [10.208, 7.903, 16.672], [5.661, 0.033, 18.057], [7.778, 7.002, 16.529], [5.19, 10.487, 14.555], [2.324, 8.634, 11.309], [6.949, 9.257, 15.974], [0.734, 4.126, 18.338], [6.169, 5.974, 14.086], [6.683, 1.757, 16.236], [9.127, 4.407, 14.122]]}, "run_times": ["melt and quench of 2 cells with the learned potential PET-MAD, 64 runs (164 atoms): 3,518 to 6,139 s each on 4 vCPUs (AMD EPYC).", "r²SCAN relaxation, 128 runs (164 atoms): 112 to 991 s each on 16 vCPUs (AMD EPYC, Intel Xeon).", "HSE06 single point, 4 runs (164 atoms): 433 to 729 s each on 16 vCPUs (AMD EPYC, Intel Xeon)."]}